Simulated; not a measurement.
{"formula": "GaW4S8", "space_group": "F-43m", "property": "relaxed structure and formation energy", "method": {"name": "r²SCAN", "program": "dft", "known_error": "On compounds other than oxides and halides in our tests, it missed measured formation enthalpies by 0.06 eV per atom and volumes by 1.6% on average. Its competing phases and elements may have used any of our builds. Put on one zero, their energies agreed within 0.13 meV per atom in nine of ten, but about one magnetic run in fifty ended in another state."}, "notes": ["A learned potential took the relaxation's first steps, and DFT finished it. No distortion of lower symmetry was looked for, except any that an order of spins or orbitals brings, so the crystal may be unstable against one.", "The values with spin–orbit coupling rest on a further run, with no atom moved and the spins started along c. All the others leave it out.", "The hull is built from a list of measured and predicted phases of these elements, in the same method. Most of those were relaxed by a learned potential and then loosely by DFT, which in a few left the potential's cell as it was.", "In our tests the cohesive energies of 22 transition metals missed by 0.4 eV per atom on average, and a compound carries its elements' errors in proportion.", "The states at the Fermi level are averaged over about 0.1 eV.", "A label such as S1 counts that element's sites, in the structure's order.", "The formation energy is relative to α-Ga, bcc W and orthorhombic S₈.", "Our list of phases has no other structure of this formula, so none was compared."], "caution": "Some of these results are doubtful; see the notes after them.", "structure": {"cell": {"a": 9.762}, "sites": [["Ga", "4a", 0, 0, 0], ["W", "16e", 0.3981, 0.3981, 0.3981], ["S", "16e", 0.1355, 0.1355, 0.1355], ["S", "16e", 0.6344, 0.6344, 0.6344]], "relaxed_in": "r²SCAN", "before_relaxation": {"source": "a guess, made by putting other elements into another crystal's structure, and relaxing or resizing it with learned potentials", "space_group": "F-43m", "cell": {"a": 9.732}, "sites": [["Ga", "4a", 0, 0, 0], ["W", "16e", 0.3979, 0.3979, 0.3979], ["S", "16e", 0.1352, 0.1352, 0.1352], ["S", "16e", 0.6353, 0.6353, 0.6353]]}}, "values": {"formation_energy_eV_per_atom": -0.776, "energy_above_hull_meV_per_atom": 76, "cohesive_energy_eV_per_atom": 5.26, "band_gap_eV": 0.0, "states_at_fermi_level_per_eV_per_atom": 0.63, "unenhanced_sommerfeld_coefficient_mJ_per_K2_per_mol_of_atoms": 1.49, "density_g_per_cm3": 7.58, "volume_Å3_per_atom": 17.89, "magnetic_order": "ferromagnetic", "kind_of_order_is_decided_in_this_method": true, "net_moment_μB_per_formula_unit": 1.0, "formation_energy_with_spin_orbit_eV_per_atom": -0.766, "band_gap_with_spin_orbit_eV": 0.0, "states_at_fermi_level_with_spin_orbit_per_eV_per_atom": 0.56, "dimensions_of_bonding": 3, "is_polar": false, "nearest_neighbours_Å": {"Ga–S": 2.29, "W–S": 2.35}, "neighbours": {"Ga": "4 S at 2.29 Å [GaS₄ tetrahedron]", "W": "6 S (3 at 2.35 and 3 at 2.61 Å) and 3 W at 2.81 Å [WS₆ octahedron, uneven bonds, angles 75 to 104°]", "S1": "1 Ga at 2.29 Å and 3 W at 2.61 Å", "S2": "3 W at 2.35 Å"}, "lowest_mixture_of_other_formulas": [{"formula": "WS2", "space_group": "P6_3/mmc", "share_of_atoms": 0.808, "formation_energy_eV_per_atom": -0.907, "structure_is_from": "the Materials Project"}, {"formula": "GaS", "space_group": "P6_3/mmc", "share_of_atoms": 0.154, "formation_energy_eV_per_atom": -0.777, "structure_is_from": "the Materials Project"}, {"formula": "W", "share_of_atoms": 0.038}], "energy_above_that_mixture_meV_per_atom": 76}, "notes_on_the_results": {"notes": ["Through its 4 S, Ga shares corners with 12 W. Through its 6 S, W shares edges with 6 W, and corners with 3 Ga.", "The relaxed crystal is itself among the listed phases, one built by analogy with a form of GaCr₄S₈.", "DFT often gives a metal weak moments that the real one lacks, so this one's may not be real.", "Its Fermi level lies about 0.1 eV below a gap of about 1.2 eV, with 1 hole between them for every 13 atoms."]}, "run_times": {"relaxation_and_ground_state": ["The learned potential PET-MAD, first guess at the structure, which DFT may not use (13 atoms): 9 s on 4 vCPUs (AMD EPYC).", "r²SCAN single point, 8 runs (13 atoms): from 10 s (5×5×5 k-mesh, light settings) to 40 s (5×5×5 k-mesh, spin-polarised, light settings) on 4 vCPUs (Intel Xeon), summing to 2.8 min.", "r²SCAN single point, 3 runs (26 atoms, 108 k-points, spin-polarised, light settings): 17 to 24 s each on 16 vCPUs (Intel Xeon), summing to 65 s.", "r²SCAN relaxation (13 atoms, 6×6×6 k-mesh, spin-polarised, 5 steps): 19 s on 16 vCPUs (Intel Xeon).", "r²SCAN single point with band energies, 2 runs (13 atoms, 7×7×7 k-mesh, spin-polarised): 8 s (bands at 27 k-points) and 21 s (bands at 45 k-points) on 16 vCPUs.", "r²SCAN single point with density of states (13 atoms, 5×5×5 k-mesh, 10×10×10 k-mesh for the density of states, spin-polarised): 14 s on 16 vCPUs (Intel Xeon).", "r²SCAN+SOC single point with density of states, 2 runs (13 atoms, 5×5×5 k-mesh, 10×10×10 k-mesh for the density of states): 86 to 90 s each on 16 vCPUs (Intel Xeon).", "r²SCAN+SOC single point with density of states (13 atoms, 5×5×5 k-mesh, 10×10×10 k-mesh for the density of states): 5.5 min on 16 vCPUs (Intel Xeon).", "Together these used 3.0 vCPU-hours."]}}